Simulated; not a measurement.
{"property": "capture of carriers at a defect's level", "host": "α-quartz SiO₂", "formula": "SiO2", "space_group": "P3_221", "defect": "F on a site of O", "symbol": "F_O", "level": "(+1/0)", "series": ["Capture at the levels of F_O in α-quartz SiO₂", "Capture at the (+1/0) level of F_O in α-quartz SiO₂, alone and with a neighbouring defect", "Capture at the (+1/0) level of defects on a site of O in α-quartz SiO₂", "Capture at the (+1/0) level of F on an anion's site, in several hosts"], "method": "Every value is calculated by DFT, and not measured, in our plane-wave PAW DFT code. Each is under its method's name: the screened hybrid HSE06; DD-r²SCAN, which is r²SCAN with a share of 1/ε∞ = 0.417 of unscreened exact exchange; the middle-range hybrid HISS; or plain r²SCAN, whose gap is too narrow. The cell has 144 sites, on r²SCAN's lattice, with one mean-value k-point and smooth cutoffs centred on 510 eV (HSE06 and HISS) and 570 eV (DD-r²SCAN and r²SCAN). Each charge's start came from a search of many sites, shapes and spins in r²SCAN and HSE06, on an earlier build. HSE06 relaxed those starts. To find two states that a downhill path joins, one charge's structure is then given the other charge and relaxed. Each method relaxed both states at those spins, and followed each along the line through the minima, with closed shells kept unpolarised. Lower electronic states were searched for at both minima's structures, and not at the other points. The points take a looser SCF tolerance than the default, which moved a test's energy by under 0.2 meV. Where the carrier leaves its orbital on the defect, the difference of the two curves is extended as a straight line. Levels have Kumagai and Oba's correction (Phys. Rev. B 89, 195205), and count from that method's own band edges. The ions beyond the cell are added, as a second vibration that a point charge displaces, to the relaxation energies, Huang–Rhys factors, light, barriers and cross-sections. Cross-sections follow Alkauskas, Yan and Van de Walle (Phys. Rev. B 90, 075202), on each method's anharmonic curves. All take HSE06's electron–phonon coupling with the bands within 26 meV of the edge, uncorrected for the cell's charge, and a point charge's Sommerfeld factor at HSE06's harmonic mean mass. That analysis is by our own code. There is no spin–orbit coupling, dispersion term, vibrational entropy or narrowing of the gap by vibrations.", "lab_check": {"result": "This kind missed most of the marks that were set before it was compared with measurements. Only its levels passed. The figures are HSE06's, mostly for Si, Ge and GaN, and no gate oxide or silicon nitride was checked.", "levels": "Passed in HSE06 and DD-r²SCAN, and missed in the other two. 55 of 57 were found, and missed by 0.13 eV on average (10% of the gap), and by up to 0.67. DD-r²SCAN's missed by 0.13, HISS's by 0.18 and r²SCAN's by 0.28. Differences within a host missed by 0.14 eV, which is 90% of their mean size, though those over 0.2 eV had the right sign in 93% of pairs. The only three in oxides (Ga₂O₃ and ZnO) were all about 0.4 eV too shallow (34 to 71% of their depth). HSE06's gaps of GaN and AlN are 8% too narrow, and the other hybrids' 5 to 16% too wide. Oxides' gaps may be further off.", "relaxation_energies": "Missed. 20 were too large by 0.17 eV on average (53% of the measured mean), as an offset and not a factor, and the other hybrids' were larger still. In GaN about 0.07 eV of that comes from how the measured ones are defined. Changes within a host were good to 28%, and those over 0.1 eV had the right sign in 96% of pairs. Ten phonon energies were 37% too low, largely as they leave out the ions beyond the cell.", "light": "Missed. All 16 energies were too low, by 0.45 eV on average (17%; DD-r²SCAN's missed by 12% and HISS's by 11%) and by up to 1.3 in ZnO, though changes over 0.2 eV within a host all had the right sign. Ten widths in GaN were within 11% on average, but their order was unreliable.", "cross_sections": "Missed badly. 30 of 44 got a value. The 16 that release under three times their relaxation energy were off by a median factor of 10, and by up to 10⁵. The other 14 were off by a median factor of about 6,000, and by up to 10¹⁰ or more, nearly all too low, as were all 7 at attractive centres.", "barriers": "Missed. The cross-sections' own had a value for only 11, which missed by 0.02 eV on average, or as much as their size. Of the 16 classical barriers on the curves, 8 were under 0.1 eV, and the rest were 0.12 to 2.3 eV. So a high barrier or a small cross-section here doesn't show that the real capture is slow."}, "known_error": "A random sample, of 69 levels of 25 defects, was repeated in HSE06 in a cell about twice as large, at one k-point. In gaps over 2 eV the levels moved by 0.3% of the gap on average, the relaxation energies by 1.5% of their mean and the barriers by 5% of theirs. In narrower gaps those were 1.3%, 7% and 27%, the last mostly in a few cases. Cross-sections typically moved under twofold, but at worst by over 10⁵ (in Ge). By the later, fuller set of those repeats, about one in nine distances between the minima, and one in seven Huang–Rhys factors, moved by 10% or more. Searching 26 crossings in all coordinates changed their barriers by about 20% of their mean, and lowered 5 by over 0.1 eV. In a small cell, VASP's HSE06 repeated 172 sums of the two relaxation energies to 0.3% of their mean in the wider gaps, and to 0.5% in the narrower. In one more it ended in another electronic state, and was 55% higher. A barrier that rests on an extended curve is rough. Searching 61 defects again, with three times the random moves, found a lower state at 7 of their 183 stable charges (4%).", "definitions": "Q is the mass-weighted distance along the straight line from the higher charge's minimum (x = 0) to the lower's (x = 1). A charge's relaxation energy is its energy at the other's structure above its own minimum. Its phonon energy is from the cell's curvature along Q about that minimum, and its Huang–Rhys factor counts the phonons in its relaxation. A barrier on the curves is the least classical energy at which the two states meet, with the carrier at its band's edge. Tunnelling or a crossing off the line can make a real activation energy far lower, and a repulsive centre's field adds to it. Marcus's is (released − λ)²/4λ, for the mean relaxation energy λ, where the two are within twofold. A capture is inverted if it releases more than the final charge's relaxation energy. Light's energies are vertical ones, between the level and that band's edge. They're given where they lie in the gap and both charges keep the carrier on the defect, and don't show that it glows. A width is at half height, for a Gaussian. It takes one vibration along the line for all those in the cell, and so is narrower than they would give wherever soft and stiff ones both take part. A cross-section is for direct capture by many phonons alone, into one final structure, and is the coefficient over √(3kT/m), with the density-of-states mass. It leaves out capture through excited or hydrogen-like states, other vibrations, Auger capture and light, so a real one can be far larger. The carrier is taken to be in its band, though many oxides trap holes by themselves. A host's atom between the sites, with an empty site beside it, has sometimes just swung aside by about 1 Å, with its bonds whole. A small v is a vacancy.", "notes_with_values_in_HSE06_unless_they_name_another_method": ["Some of these results are doubtful; see the notes after them."], "band_gap_eV": {"HSE06": 7.82, "DD-r²SCAN": 10.58, "HISS": 8.97, "r²SCAN": 6.61}, "level_above_valence_band_eV": {"HSE06": 5.48, "DD-r²SCAN": 7.18, "HISS": 6.28, "r²SCAN": 4.54}, "distance_between_the_minima_u½Å": {"HSE06": 6.17, "DD-r²SCAN": 6.08, "HISS": 6.12, "r²SCAN": 6.2}, "longest_move_of_an_atom_Å": {"HSE06": 0.94, "DD-r²SCAN": 0.92, "HISS": 0.93, "r²SCAN": 0.93}, "part_of_each_relaxation_energy_from_ions_beyond_the_cell_eV": 0.33, "states": [{"charge": 1, "net_spin_μB": 0, "structure_in_HSE06": "One F lies on a 2-fold site of O, with 2 Si at 1.73 to 1.76 Å.", "relaxation_energy_eV": {"HSE06": 3.22, "DD-r²SCAN": 3.44, "HISS": 3.42, "r²SCAN": 3.12}, "phonon_energy_meV": {"HSE06": 57, "DD-r²SCAN": 59, "HISS": 58, "r²SCAN": 56}, "Huang_Rhys_factor": {"HSE06": 53.0, "DD-r²SCAN": 55.0, "HISS": 56.0, "r²SCAN": 52.0}}, {"charge": 0, "net_spin_μB": 1, "structure_in_HSE06": "One Si lies between the sites, with 3 O at 1.60 to 1.63 Å. One F lies on a 2-fold site of O, with 1 Si at 1.57 Å. A 4-fold site of Si is empty, 1.11 Å from the Si and 1.81 Å from the F. Those two atoms are 2.91 Å apart.", "relaxation_is_a_rough_one_from_an_extended_curve_in": "HSE06, DD-r²SCAN, HISS and r²SCAN", "relaxation_energy_eV": {"HSE06": 3.71, "DD-r²SCAN": 3.78, "HISS": 4.19, "r²SCAN": 3.4}, "phonon_energy_meV": {"HSE06": 43, "DD-r²SCAN": 44, "HISS": 43, "r²SCAN": 42}, "Huang_Rhys_factor": {"HSE06": 82.0, "DD-r²SCAN": 81.0, "HISS": 92.0, "r²SCAN": 75.0}}], "electron_capture": {"reaction": "F_O(+1) + e⁻ → F_O(0)", "centre": "attractive", "energy_released_eV": {"HSE06": 2.34, "DD-r²SCAN": 3.4, "HISS": 2.69, "r²SCAN": 2.07}, "barrier_rests_on_an_extended_curve_in": "HSE06, DD-r²SCAN, HISS and r²SCAN", "barrier_on_the_curves_eV": {"DD-r²SCAN": 0.04}, "Marcus's_barrier_eV": {"HSE06": 0.09, "DD-r²SCAN": 0.0, "HISS": 0.08, "r²SCAN": 0.11}, "absorbed_light_that_frees_the_carrier_eV": {"HSE06": 5.57, "DD-r²SCAN": 6.84, "HISS": 6.11, "r²SCAN": 5.19}, "doubts_on_the_cross_section": "An attractive centre often captures much faster through its hydrogen-like states. A value over 8.7e-14 cm² passes what s-wave scattering allows at 300 K, so it only shows that the capture is very fast.", "direct_multiphonon_cross_section_at_300_K_cm²": {"HSE06": 5.3e-17, "DD-r²SCAN": 3.4e-12, "HISS": 7.9e-17, "r²SCAN": 1.5e-17}, "its_range_among_the_hybrids_in_decades": 4.8, "in_HSE06": {"coupling_eV_per_u½Å": 0.074, "coupling_taken_at": "F_O(0)", "Sommerfeld_factor_at_300_K": 25.0, "coefficient_at_300_K_cm³_per_s": 8.9e-10, "cross_section_cm²": {"150 K": 1.5e-19, "450 K": 8.8e-16}, "its_activation_energy_near_300_K_eV": 0.2}}, "hole_capture": {"reaction": "F_O(0) + h⁺ → F_O(+1)", "centre": "neutral", "energy_released_eV": {"HSE06": 5.48, "DD-r²SCAN": 7.18, "HISS": 6.28, "r²SCAN": 4.54}, "barrier_on_the_curves_eV": {"DD-r²SCAN": "over 2.5"}, "Marcus's_barrier_eV": {"HSE06": 0.29, "DD-r²SCAN": 0.88, "HISS": 0.4, "r²SCAN": 0.12}, "emitted_light_eV": {"HSE06": 2.25, "DD-r²SCAN": 3.74, "HISS": 2.86, "r²SCAN": 1.42}, "its_width_at_0_K_eV": {"HSE06": 0.66, "DD-r²SCAN": 0.69, "HISS": 0.68, "r²SCAN": 0.64}, "doubts_on_the_cross_section": "In r²SCAN the curves cross close to the minimum at which the coupling was taken, where a coupling that is linear in the move vanishes, so the cross-section may be off tenfold or more, mostly by being too small.", "direct_multiphonon_cross_section_at_300_K_cm²": {"HSE06": 1.7e-24, "DD-r²SCAN": "under 1e-24", "HISS": "under 1e-24", "r²SCAN": 2.5e-20}, "in_HSE06": {"coupling_eV_per_u½Å": 0.011, "coupling_taken_at": "F_O(0)", "Sommerfeld_factor_at_300_K": 1.0, "coefficient_at_300_K_cm³_per_s": 9.7e-18, "cross_section_cm²": {"150 K": "under 1e-24", "450 K": 7.9e-24}, "its_activation_energy_near_300_K_eV": 0.07}}, "agreement_between_methods": {"the_level_lies": {"in the gap's upper half": "HSE06, DD-r²SCAN, HISS and r²SCAN"}, "the_lower_barrier_on_the_curves_is": {"the electron's": "HSE06, DD-r²SCAN, HISS and r²SCAN"}, "the_electron's_capture_is": {"not inverted": "HSE06, DD-r²SCAN, HISS and r²SCAN"}, "the_hole's_capture_is": {"inverted": "HSE06, DD-r²SCAN, HISS and r²SCAN"}, "range_of_λ_among_the_hybrids_as_percent_of_its_mean": 9}, "atoms_in_HSE06": {"orbital_that_takes_the_carrier": "By Löwdin's projections at x = 0.5 and one k-point, which can make like atoms differ, it has 59% on Si1 (mostly p), 8% on O2 (mostly p), 8% on O1 (mostly p) and 6% on O4 (mostly p), and 2% on the half of the atoms that is furthest from the defect.", "bonds_and_near_distances_that_change_most_Å_from_+1_to_0": ["Si1–F1 1.735 → 2.915", "Si2–F1 1.763 → 1.574", "Si1–O2 1.577 → 1.634", "Si1–O1 1.579 → 1.634", "Si3–O4 1.628 → 1.591", "Si2–O3 1.568 → 1.604"], "columns": "atom | place at x = 0, in Å from the defect's middle | move to x = 1, in Å | moments at x = 0 and 1, in μB | Bader charges likewise", "nearest_atoms": ["F1 | 0.00 0.00 0.00 | 0.03 0.29 -0.01 | 0.00 0.00 | -0.90 -0.87", "Si2 | -1.07 0.72 -1.20 | 0.08 0.02 0.08 | 0.00 0.00 | 3.34 3.36", "O1 | 0.55 -2.45 -0.49 | 0.01 -0.06 0.04 | 0.00 0.07 | -1.66 -1.67", "O2 | 1.90 -1.08 1.38 | 0.00 -0.24 0.13 | 0.00 0.07 | -1.66 -1.67", "O3 | -1.89 1.74 -0.33 | -0.06 0.10 -0.12 | 0.00 0.00 | -1.67 -1.67", "O4 | -0.61 -1.78 1.81 | -0.10 0.11 -0.08 | 0.00 0.07 | -1.67 -1.68", "Si3 | -2.07 -1.57 2.52 | -0.03 0.05 -0.01 | 0.00 0.01 | 3.35 3.35", "O5 | 2.39 -2.95 3.17 | 0.25 -0.06 0.21 | 0.00 0.02 | -1.67 -1.68"]}, "curves_in_HSE06": {"columns": "x | Q in u½Å | the cell's energy in eV above its own minimum, of F_O(+1) | of F_O(0). Brackets mark a point that the curve leaves out, as one charge's electrons are changing their state there or before it, and a dash one that wasn't obtained.", "points": ["-0.32 | -1.97 | 2.670 | (4.581)", "-0.26 | -1.57 | 1.456 | (3.417)", "-0.18 | -1.13 | 0.633 | (2.637)", "-0.13 | -0.79 | 0.274 | (2.301)", "0.00 | 0.00 | 0.000 | (2.051)", "0.12 | 0.77 | 0.153 | (2.161)", "0.25 | 1.54 | 0.475 | (2.226)", "0.38 | 2.31 | 0.836 | 1.982", "0.50 | 3.08 | 1.180 | 1.511", "0.62 | 3.86 | 1.510 | 0.971", "0.75 | 4.63 | 1.866 | 0.478", "0.88 | 5.40 | 2.309 | 0.129", "1.00 | 6.17 | 2.891 | 0.000", "1.13 | 6.99 | 3.699 | 0.157", "1.26 | 7.77 | 4.653 | 0.601", "1.40 | 8.61 | 5.871 | 1.387", "1.55 | 9.54 | 7.400 | 2.571"]}, "host_crystal": {"primitive_cell_Å": ["4.9192 0.0000 0.0000", "-2.4596 4.2602 0.0000", "0.0000 0.0000 5.4160"], "supercell_matrix": [[-2, 1, 0], [-2, -3, 0], [2, 1, 2]], "nearest_image_Å": 13, "means_over_directions_in_r²SCAN": {"optical_permittivity": 2.4, "static_permittivity": 4.5, "mean_longitudinal_optical_phonon_meV": 124}, "masses_of_one_band_and_valley_in_HSE06": {"electron": {"density_of_states": 0.49, "harmonic_mean": 0.49}, "hole": {"density_of_states": 4.2, "harmonic_mean": 3.0}}}, "notes_on_the_results": {"notes_with_values_in_HSE06_unless_they_name_another_method": ["F_O(0) is never the lowest charge (a negative U), by at least 0.28 eV: +1 and -1 are equal at 5.20 eV from the valence band's edge.", "In HSE06, DD-r²SCAN, HISS and r²SCAN an atom moves by over 0.6 Å, so one straight vibration describes the change only roughly.", "In DD-r²SCAN the bound on the hole's barrier holds only on this straight line. Two parabolas with the mean relaxation energy would cross at under half that height, so a bent path may be far lower.", "A level that involves a strongly relaxed state can depend on the cell. "]}, "run_times": ["HSE06 relaxation and search for lower electronic states in our DFT code, 3 runs (144 atoms): 19 to 23 s each on one H200.", "HSE06 in our DFT code: both charges' relaxations, the points of both curves, and the searches for lower electronic states (144 atoms): 144 s on one H200.", "HSE06 relaxation of the perfect supercell, and band edges in the primitive cell, in our DFT code (144 atoms): 15 s on one H200.", "HSE06 electron–phonon couplings with the band edges in our DFT code (144 atoms): 75 s on one H200.", "DD-r²SCAN in our DFT code: both charges' relaxations, the points of both curves, and the searches for lower electronic states (144 atoms): 234 s on one H200.", "DD-r²SCAN relaxation of the perfect supercell, and band edges in the primitive cell, in our DFT code (144 atoms): 16 s on one H200.", "HISS in our DFT code: both charges' relaxations, the points of both curves, and the searches for lower electronic states (144 atoms): 197 s on one H200.", "HISS relaxation of the perfect supercell, and band edges in the primitive cell, in our DFT code (144 atoms): 24 s on one H200.", "r²SCAN in our DFT code: both charges' relaxations, the points of both curves, and the searches for lower electronic states (144 atoms): 339 s on 32 vCPUs (AMD EPYC).", "r²SCAN relaxation of the perfect supercell, and band edges in the primitive cell, in our DFT code (144 atoms): 10 s on 32 vCPUs (AMD EPYC)."]}